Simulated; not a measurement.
{"formula": "HfCoCuAl", "space_group": "P-3m1", "property": "magnetic moments under pressure", "method": {"name": "r²SCAN, from cells of slightly less and more volume with the shape and atoms relaxed, at 0 K", "program": "dft", "known_error": "In our tests of r²SCAN on three strongly magnetic metals, the net moment's fall with pressure was within 12% of the measured one in two of them, but three times too small in YFe₂, and in 29 crystals whose d ln m/d ln V was 1 or more, another meta-GGA found no magnetic order in half, and typically differed by a factor of two in the rest."}, "notes": ["The values leave out spin–orbit coupling.", "The remaining notes are on the crystal's structure and ground state.", "r²SCAN puts the magnetic metals Cr, Fe and Co too low in energy beside many of their compounds, so one that has been made can seem unstable, most of all where that element is among its competing phases.", "r²SCAN can give a metal moments that are too large, or that the real one lacks, and can choose the wrong order."], "structure": {"cell": {"a": 4.129, "c": 7.951}, "sites": [["Hf", "2d", "1/3", "2/3", 0.2349], ["Co", "2d", "1/3", "2/3", 0.9071], ["Cu", "2d", "1/3", "2/3", 0.5836], ["Al", "1a", 0, 0, 0], ["Al", "1b", 0, 0, 0.5]], "relaxed_in": "r²SCAN", "starting_structure": "a calculated one from the Open Quantum Materials Database"}, "values": {"log_moment_slope_with_log_volume": 4.01, "hydrostatic_bulk_modulus_GPa": 141}, "ground_state": {"method": "r²SCAN", "program": "dft", "energy_above_hull_meV_per_atom": 87, "magnetic_order": "antiferromagnetic"}, "notes_on_the_results": {"notes": ["With 2% less and more volume (steps of 0.02 in ln V), and the shape and atoms relaxed, in the same magnetic order, the pressure changes by +2.93 and −2.70 GPa, which is a bulk modulus of 141 GPa. Each 1% of volume changes a by 0.34% and c by 0.32%.", "The integral of the spin density's size, which is 0.34 μB per atom, changes by −8.53% when squeezed and by +7.51% when stretched, so d ln m/d ln V is 4.01."]}, "run_times": {"this_property": ["r²SCAN relaxation in a fixed cell, 7 runs (32 atoms, 192 k-points, spin-polarised): from 65 s (1 step) to 3.1 min (2 steps) on 16 vCPUs, summing to 15 min."]}}